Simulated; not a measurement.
{"formula": "SrSe", "space_group": "Fm-3m", "property": "the optical frequencies, with the atoms that move in each", "method": {"name": "lattice dynamics at Γ, starting from the crystal as relaxed in revTPSS", "program": "VASP 6.6.1", "run_in": "revTPSS", "as_run": ["VASP calculated the vibrations at Γ from displacements in revTPSS, for the relaxed crystal."], "in_general": "The harmonic frequencies at the zone centre of the primitive cell are calculated in the ground state's own method and magnetic order, for a metal or an insulator. They leave out the longitudinal shift, anharmonicity and the rest of the zone, so they can't show that a crystal is stable. Against 15 or more crystals' measurements, r²SCAN's and HSE06's highest frequency was typically 2 or 3% off, more if soft. Our DFT code gives the force constants, or VASP the forces on displaced atoms, from which our own scripts take them. The scripts impose the crystal's symmetry and the acoustic sum rule, and find the modes."}, "notes": ["VASP calculated the vibrations at Γ from displacements in revTPSS, for the relaxed crystal."], "structure": {"cell": {"a": 6.271}, "sites": [["Sr", "4a", 0, 0, 0], ["Se", "4b", 0.5, 0.5, 0.5]], "relaxed_in": "revTPSS", "starting_structure": "a measured one from the Crystallography Open Database"}, "values": {"lowest_optical_vibration_at_Γ_in_cm⁻¹": 135, "highest_vibration_at_Γ_without_the_longitudinal_shift_in_cm⁻¹": 135}, "notes_on_the_results": {"notes": ["Optical vibrations at Γ in cm⁻¹: 135 (×3). Its kinetic energy is 53% Se and 47% Sr. In a polar crystal these are the transverse frequencies.", "Each element's frequency in cm⁻¹, if one of its atoms moved in every primitive cell, all in step, with the other atoms held, as a root mean square over sites and directions: Sr 93 and Se 98. The root mean square of all the frequencies at Γ, with the three acoustic ones as zero, is 95 cm⁻¹."]}, "run_times": {"this_calculation": ["VASP, revTPSS forces in one displaced cell for Γ phonons, 2 runs (2 atoms, 6×6×6 k-mesh): 23 to 32 s each on 16 vCPUs."]}}